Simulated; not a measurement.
{"formula": "SnCl2", "space_group": "Pnma", "property": "relaxed structure and ground state", "method": {"name": "revPBE+D3", "program": "dft", "in_general": "The crystal is relaxed with density functional theory in a plane-wave PAW code, using revPBE+D3, with spin. That is revPBE, a GGA functional, with the D3(BJ) correction for dispersion forces. DFT starts from a learned potential's guess (PET-MAD or PET-OMat) where that lies near the starting structure, and from the starting structure too where the guess goes far. A few collinear magnetic orders are tried wherever a moment survives, and the relaxation keeps the starting symmetry unless such an order lowers it. All this is at 0 K, for perfectly ordered crystals, without zero-point energy, spin–orbit coupling or a Hubbard U."}, "values": {"volume_Å3_per_atom": 25.79, "density_g_per_cm3": 4.07, "formation_energy_eV_per_atom": -1.159, "band_gap_eV": 3.15, "least_direct_gap_eV": 3.4, "magnetic_order": "none"}, "structure": {"cell": {"a": 7.682, "b": 4.408, "c": 9.141}, "sites": [["Sn", "4c", 0.2323, 0.25, 0.0789], ["Cl", "4c", 0.0203, 0.25, 0.8431], ["Cl", "4c", 0.1431, 0.25, 0.4224]], "relaxed_in": "revPBE+D3", "starting_structure": "a measured one from the Crystallography Open Database", "before_relaxation": {"space_group": "Pnma", "cell": {"a": 7.793, "b": 4.43, "c": 9.207}, "sites": [["Sn", "4c", 0.231, 0.25, 0.074], ["Cl", "4c", 0.022, 0.25, 0.845], ["Cl", "4c", 0.144, 0.25, 0.425]]}}, "measured": ["Measured at an unlisted temperature: a = 7.793 Å, b = 4.430 Å and c = 9.207 Å (Acta Crystallographica 14, 1002, 1961; COD 2310517). The relaxed volume is 2.6% smaller. In the measured cell, the relaxed fractional coordinates put every atom within 0.05 Å of its measured place."], "notes_on_the_results": {"notes": ["Relaxed SnCl₂: space group Pnma, 12 atoms in the primitive cell, 25.79 Å³ per atom, 4.07 g/cm³", "Neighbours: Sn has 7 Cl at 2.70 to 3.21 Å [2 more Cl at 3.78 Å]. Cl1 has 3 Sn (1 at 2.70 and 2 at 3.02 Å). Cl2 has 4 Sn (2 at 2.80, 1 at 3.16 and 1 at 3.21 Å, the nearest two 104° apart).", "The strongest bonds, judged by their lengths, form a three-dimensional network, which would be layers without the Sn–Cl bonds of 3.21 Å or more.", "Formation energy: −1.159 eV per atom, from white Sn (space group I4_1/amd; revPBE+D3 puts this form 96 meV per atom lower than grey Sn) and Cl₂ molecules.", "Magnetism: no moments survive from a start with parallel spins.", "Band gap (revPBE+D3): 3.15 eV, indirect, from a point near k = (0, 0.38, 0) to a point near k = (0.41, 0, 0.39). The least direct gap is 3.40 eV, at a point near k = (0.43, 0, 0.25). Here k is in the reciprocal axes of the conventional cell."]}, "run_times": {"this_calculation": ["revPBE+D3 single point (12 atoms, 36 k-points, spin-polarised): 17 s on 4 vCPUs (Intel Xeon).", "revPBE+D3 relaxation (12 atoms, 36 k-points, 10 steps): 33 s on 4 vCPUs (AMD EPYC).", "revPBE+D3 relaxation (12 atoms, 120 k-points, 2 steps): 18 s on 16 vCPUs (Intel Xeon).", "revPBE+D3 single point with band energies, 4 runs (12 atoms, 45 k-points): from 6 s (bands at 19 k-points) to 12 s (bands at 69 k-points) on 4 vCPUs (AMD EPYC), summing to 34 s.", "s-dftd3, D3 dispersion energies at several volumes (12 atoms): 1 s on 4 vCPUs (AMD EPYC).", "Together these used 10 vCPU-minutes."]}}